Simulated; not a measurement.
{"formula": "Cs3MgH5", "space_group": "I4/mcm", "property": "band gap under pressure", "method": {"name": "r²SCAN, from cells of slightly less and more volume with the shape and atoms relaxed, at 0 K", "program": "dft", "known_error": "In our tests of r²SCAN on nine mostly stiff crystals without moments, the gap's dE/d ln V was on average 1.0 eV from the measured one and its dE/dP 7 meV per GPa, though a soft crystal's error per GPa can be many times that."}, "notes": ["The remaining notes are on the crystal's structure and ground state.", "The gap in r²SCAN is typically 20 to 30% too narrow, by our tests."], "structure": {"cell": {"a": 8.327, "c": 12.77}, "sites": [["Cs", "4a", 0, 0, 0.25], ["Cs", "8h", 0.1792, 0.6792, 0], ["Mg", "4b", 0, 0.5, 0.25], ["H", "4c", 0, 0, 0], ["H", "16l", 0.1256, 0.6256, 0.3373]], "relaxed_in": "r²SCAN", "starting_structure": "a measured one, of the deuterated compound, from the Crystallography Open Database"}, "values": {"gap_slope_with_pressure_meV_per_GPa": -127, "gap_slope_with_log_volume_eV": 1.56, "least_direct_gap_slope_with_log_volume_eV": 1.56, "hydrostatic_bulk_modulus_GPa": 12.3}, "ground_state": {"method": "r²SCAN", "program": "dft", "energy_above_hull_meV_per_atom": 0, "band_gap_eV": 2.97, "magnetic_order": "none"}, "notes_on_the_results": {"notes": ["With 2% less and more volume (steps of 0.02 in ln V), and the shape and atoms relaxed, the pressure changes by +0.26 and −0.24 GPa, which is a bulk modulus of 12.3 GPa. Each 1% of volume changes a by 0.37% and c by 0.25%.", "The r²SCAN gap changes by −32 meV when squeezed and by +31 meV when stretched, so dE/d ln V is 1.56 eV and dE/dP is −127.4 meV per GPa.", "The gap stays direct, so the least direct gap has nearly the same slope."]}, "run_times": {"this_property": ["r²SCAN relaxation in a fixed cell, 5 runs (18 atoms, 5×5×5 k-mesh): from 7 s (1 step) to 11 s (3 steps) on 16 vCPUs (AMD EPYC), summing to 48 s.", "r²SCAN single point with band energies, 3 runs (18 atoms, 3×3×3 k-mesh, bands at 32 k-points): 8 to 13 s each on 16 vCPUs, summing to 29 s.", "Together these used 21 vCPU-minutes."]}}